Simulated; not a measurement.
{"material": "amorphous SiO₂/largely crystalline HfO₂ with an oxide layer of 50% Ta and 50% Y", "family": "dipole layers between amorphous silica and largely crystalline hafnia", "design": {"dopant": "Y", "codopant": "Ta", "share": 50}, "added_cations_1e14_per_cm2": {"Ta": 3.63, "Y": 3.63}, "method": "Learned potentials made this structure. NEP89 quenched the two films, and PET-MAD relaxed them, and then, with every mass set to 25 u, melted the middle of the stack at 5000 K, held it at 3200 K for 4.5 ps, cooled it to 1400 K in 9 ps and then to 100 K, and relaxed it. r²SCAN at 500 eV (PAW, Γ point, dipole correction) then relaxed it for up to 12 steps, towards 0.12 eV/Å. Atoms tagged 0 stayed where the potentials put them, and those tagged 2 moved as one body. The undoped stacks' and crystalline oxides' values were calculated beforehand in the DFT code, with the same PAW files. A threshold shift is the vacuum step of a blank, which is the same stack with a layer of HfO₂, less this stack's.", "check_against_measurements": "This method missed its check: for six elements, differences between mean shifts were 0.32 V off, where 0.25 was allowed and predicting no change gives 0.44. That supports a large change's direction, and not its size. The other quantities are unchecked. Measured with Y alone, in other stacks: −0.14 V for 0.1 nm of its oxide, and −0.22 V for 0.7 nm (Zheng et al., IEEE Transactions on Electron Devices, 2022).", "limits": "There is no silicon channel, gate metal or fixed charge, and the layer was put at the interface by hand. The potentials have no explicit long-range electrostatics. PET-MAD's energies favour large dipoles more than r²SCAN's do, so it probably exaggerates differences between layers. The slab's free faces can set its gap. The melt's height is fixed by an assumed volume for each oxide, which the added thickness mostly repeats.", "note": "This is one small glass. Its step scatters from glass to glass by 0.6 to 1.2 V, depending on the layer, so only the mean of many is a prediction. A state's shares are as the DFT code divides it among the atoms, and another division would give other shares.", "zero_of_the_shifts": "The blank only adds HfO₂ to HfO₂, which should shift nothing, yet its vacuum step lies 0.26 ± 0.05 V from that of the stack with no layer, for an unknown cause. So the zero of these shifts is unsure by about that much, and those from the blank were mostly more negative than the measured ones. This layer's mean shift is negative from the blank and positive from the stack with no layer, so the calculation doesn't show which way it moves a threshold.", "threshold_shift_of_all_cells_V": {"mean": -0.255, "standard_error": 0.076, "cells": 125, "mean_from_the_stack_with_no_layer": 0.014}, "r2SCAN": {"vacuum_step_hafnia_less_silica_eV": -1.745, "slab_gap_eV": 4.023, "highest_filled_state_shares": {"O": 0.95, "Si": 0.03, "Hf": 0.01, "Y": 0.01, "Ta": 0.0}, "lowest_empty_state_shares": {"O": 0.36, "Si": 0.0, "Hf": 0.06, "Y": 0.01, "Ta": 0.57}, "threshold_shift_V": 0.643, "largest_force_left_eV_per_angstrom": 0.102, "dopants": {"Ta": {"effective_coordination_number": 4.63, "oxygen_bond_angstrom": 1.923, "share_of_its_oxygens_on_Si": 0.17, "share_of_its_oxygens_on_Hf": 0.44}, "Y": {"effective_coordination_number": 5.23, "oxygen_bond_angstrom": 2.248, "share_of_its_oxygens_on_Si": 0.26, "share_of_its_oxygens_on_Hf": 0.47}}, "Si_O_Si_bridges": 45, "oxygens_on_one_Si": 6, "O_O_bonds": 0}, "structure_from_the_learned_potentials": {"cell_angstrom": [10.5, 10.5, 29.0], "elements": "O Si O Si O O Si Si O Si O Si O O O O Si O O O O Si Si O O O Si O O O O O Si O O O O Si O O O O Si O O Si Si Si O O O Si O O Si O O O O O O Si Si O O O O O Si Si Si Si O O O O O Hf O Hf O Hf O O O O Hf O O O Hf O O O Hf Hf O O O O O Hf O O O Hf O O O O O Hf Hf Hf Hf Hf Hf O O Hf O O O O Hf Hf O Hf O O Hf O Hf O O O O Hf Hf Hf O O O O Y Ta O Ta Y Ta O Ta Y O O O O Y O O O O O O O O O O", "tags": "110001111000001110101000011001101010100010010100000011001001111111111100121211121111221212211211111221221222122112122122212212122222111122121211111111111111111111111111", "positions_angstrom": [[6.898, 0.024, 14.456], [5.435, 3.477, 10.629], [5.775, 4.204, 5.328], [0.482, 7.724, 5.972], [7.397, 4.171, 7.338], [2.375, 3.686, 9.706], [5.634, 9.187, 10.721], [5.512, 10.238, 13.646], [6.351, 3.723, 11.954], [7.151, 4.893, 5.891], [1.87, 5.605, 8.207], [2.647, 4.184, 8.217], [4.549, 8.046, 6.229], [10.038, 4.964, 7.203], [6.395, 2.913, 9.372], [7.403, 5.339, 10.328], [6.626, 6.583, 9.574], [0.224, 9.252, 5.427], [7.886, 7.548, 9.181], [6.677, 8.81, 7.342], [5.905, 9.847, 12.147], [1.114, 0.074, 5.88], [10.056, 5.0, 5.572], [2.691, 8.866, 8.133], [0.391, 0.531, 7.248], [2.052, 5.338, 11.596], [3.63, 1.942, 12.496], [0.072, 7.45, 7.547], [1.223, 1.496, 5.099], [0.049, 5.406, 9.774], [10.391, 0.712, 11.851], [8.544, 4.627, 5.067], [2.832, 8.75, 9.744], [0.797, 4.043, 5.091], [2.435, 1.006, 12.02], [3.434, 2.932, 5.383], [6.752, 9.927, 9.778], [5.918, 7.465, 6.86], [4.088, 4.281, 7.482], [10.306, 6.548, 5.089], [3.057, 7.201, 10.156], [8.363, 1.619, 7.433], [0.286, 5.98, 8.228], [0.52, 3.184, 11.258], [2.669, 10.062, 5.933], [7.818, 4.274, 11.569], [9.507, 0.617, 8.055], [7.537, 9.067, 8.688], [5.611, 6.534, 8.153], [2.092, 7.518, 5.92], [8.942, 9.605, 8.16], [4.738, 3.371, 6.286], [8.591, 2.883, 11.159], [9.868, 1.367, 9.453], [7.131, 2.637, 7.823], [1.788, 3.089, 7.345], [8.521, 4.946, 12.864], [5.706, 2.26, 7.056], [6.842, 6.506, 5.924], [4.484, 1.046, 13.657], [4.165, 9.566, 10.209], [9.946, 2.008, 10.939], [3.521, 6.051, 11.244], [4.579, 4.939, 10.511], [4.464, 2.281, 11.151], [1.475, 9.326, 13.103], [5.84, 7.567, 10.642], [1.58, 9.512, 10.469], [1.31, 10.342, 11.882], [1.193, 4.454, 10.555], [1.808, 2.898, 5.707], [3.081, 8.616, 6.567], [8.514, 9.604, 16.376], [2.022, 9.011, 23.929], [7.401, 0.468, 18.228], [5.522, 9.008, 23.924], [5.594, 0.257, 20.261], [0.264, 6.923, 19.792], [9.053, 5.468, 20.146], [3.772, 2.611, 23.491], [2.014, 2.766, 19.992], [3.736, 1.667, 19.847], [5.929, 2.185, 16.126], [5.561, 5.449, 20.291], [3.775, 4.081, 22.1], [7.274, 4.079, 22.109], [5.531, 4.241, 18.672], [2.03, 6.568, 23.873], [1.958, 7.991, 19.883], [0.271, 4.084, 22.112], [7.271, 2.606, 23.495], [3.836, 5.515, 18.383], [2.05, 0.074, 16.507], [9.021, 6.567, 23.88], [3.749, 6.942, 19.809], [0.266, 1.592, 19.787], [3.84, 0.372, 18.351], [5.54, 7.973, 20.1], [1.969, 5.455, 20.218], [2.025, 3.759, 23.92], [7.276, 1.354, 21.909], [5.484, 9.507, 18.648], [3.78, 6.609, 21.914], [0.264, 1.358, 21.914], [1.962, 4.863, 16.507], [5.524, 5.198, 22.397], [0.269, 9.329, 22.115], [7.275, 6.607, 21.918], [5.628, 10.025, 16.666], [3.77, 9.329, 22.108], [9.02, 3.758, 23.928], [8.931, 4.24, 18.422], [2.094, 4.241, 18.537], [3.773, 7.86, 23.501], [2.061, 9.478, 18.197], [0.272, 7.862, 23.508], [9.022, 5.199, 22.404], [1.971, 0.204, 20.119], [5.523, 1.315, 23.861], [7.272, 7.859, 23.505], [3.771, 1.354, 21.909], [9.0, 0.214, 20.225], [7.274, 9.326, 22.11], [5.523, 6.565, 23.874], [9.003, 9.456, 18.369], [0.27, 2.611, 23.499], [5.486, 2.777, 20.075], [5.523, 10.443, 22.392], [0.274, 6.61, 21.923], [9.02, 9.01, 23.933], [2.02, 10.446, 22.397], [5.519, 3.757, 23.921], [7.255, 6.882, 19.774], [7.174, 5.547, 18.28], [8.827, 1.795, 15.836], [9.09, 2.78, 19.957], [2.02, 1.319, 23.865], [9.02, 10.446, 22.398], [7.331, 1.693, 19.851], [2.025, 5.2, 22.398], [3.797, 2.998, 18.112], [9.018, 1.316, 23.872], [0.333, 3.0, 18.074], [7.249, 3.094, 18.32], [6.835, 8.373, 15.755], [1.942, 4.158, 14.534], [10.025, 6.775, 15.261], [7.268, 0.922, 16.203], [3.924, 1.303, 16.316], [1.03, 6.604, 16.406], [3.116, 3.304, 13.235], [8.84, 5.361, 14.756], [0.412, 1.547, 16.28], [2.263, 7.936, 16.288], [2.242, 2.571, 15.593], [0.264, 8.189, 17.911], [0.166, 3.945, 14.333], [2.902, 7.993, 13.98], [1.889, 6.102, 14.525], [4.874, 8.949, 14.38], [0.096, 0.312, 18.195], [3.835, 8.378, 18.308], [7.136, 8.274, 18.132], [0.358, 5.675, 18.148], [3.963, 6.74, 12.602], [8.891, 4.459, 16.359], [7.35, 6.378, 14.999], [9.024, 8.011, 19.865]]}, "structure_after_r2SCAN": {"cell_angstrom": [10.5, 10.5, 29.0], "elements": "O Si O Si O O Si Si O Si O Si O O O O Si O O O O Si Si O O O Si O O O O O Si O O O O Si O O O O Si O O Si Si Si O O O Si O O Si O O O O O O Si Si O O O O O Si Si Si Si O O O O O Hf O Hf O Hf O O O O Hf O O O Hf O O O Hf Hf O O O O O Hf O O O Hf O O O O O Hf Hf Hf Hf Hf Hf O O Hf O O O O Hf Hf O Hf O O Hf O Hf O O O O Hf Hf Hf O O O O Y Ta O Ta Y Ta O Ta Y O O O O Y O O O O O O O O O O", "tags": "110001111000001110101000011001101010100010010100000011001001111111111100121211121111221212211211111221221222122112122122212212122222111122121211111111111111111111111111", "positions_angstrom": [[6.849, 0.044, 14.331], [5.404, 3.472, 10.589], [5.775, 4.204, 5.328], [0.482, 7.724, 5.972], [7.397, 4.171, 7.338], [2.344, 3.67, 9.696], [5.591, 9.191, 10.665], [5.456, 10.243, 13.549], [6.319, 3.723, 11.918], [7.151, 4.893, 5.891], [1.87, 5.605, 8.207], [2.647, 4.184, 8.217], [4.549, 8.046, 6.229], [10.038, 4.964, 7.203], [6.395, 2.911, 9.36], [7.358, 5.324, 10.268], [6.604, 6.592, 9.555], [0.224, 9.252, 5.427], [7.876, 7.556, 9.199], [6.677, 8.81, 7.342], [5.892, 9.861, 12.073], [1.114, 0.074, 5.88], [10.056, 5.0, 5.572], [2.691, 8.866, 8.133], [0.391, 0.531, 7.248], [2.015, 5.316, 11.586], [3.572, 1.931, 12.401], [0.072, 7.45, 7.547], [1.223, 1.496, 5.099], [0.028, 5.398, 9.762], [10.341, 0.691, 11.834], [8.544, 4.627, 5.067], [2.786, 8.738, 9.736], [0.797, 4.043, 5.091], [2.38, 0.997, 11.92], [3.434, 2.932, 5.383], [6.704, 9.938, 9.728], [5.918, 7.465, 6.86], [4.088, 4.281, 7.482], [10.306, 6.548, 5.089], [3.009, 7.196, 10.171], [8.363, 1.619, 7.433], [0.286, 5.98, 8.228], [0.482, 3.172, 11.247], [2.669, 10.062, 5.933], [7.781, 4.26, 11.494], [9.507, 0.617, 8.055], [7.537, 9.067, 8.688], [5.611, 6.534, 8.153], [2.092, 7.518, 5.92], [8.942, 9.605, 8.16], [4.738, 3.371, 6.286], [8.55, 2.86, 11.121], [9.873, 1.359, 9.445], [7.131, 2.637, 7.823], [1.788, 3.089, 7.345], [8.506, 4.978, 12.743], [5.706, 2.26, 7.056], [6.842, 6.506, 5.924], [4.417, 1.035, 13.568], [4.103, 9.563, 10.216], [9.912, 1.995, 10.927], [3.487, 6.024, 11.23], [4.536, 4.924, 10.473], [4.444, 2.26, 11.082], [1.458, 9.323, 13.052], [5.804, 7.574, 10.611], [1.509, 9.484, 10.425], [1.26, 10.325, 11.827], [1.16, 4.436, 10.538], [1.808, 2.898, 5.707], [3.081, 8.616, 6.567], [8.466, 9.595, 16.221], [1.966, 8.974, 23.741], [7.344, 0.426, 18.074], [5.466, 8.972, 23.736], [5.533, 0.225, 20.078], [0.197, 6.89, 19.619], [9.0, 5.433, 19.978], [3.717, 2.574, 23.303], [1.962, 2.731, 19.815], [3.678, 1.623, 19.66], [5.854, 2.176, 15.982], [5.501, 5.412, 20.101], [3.719, 4.044, 21.912], [7.218, 4.043, 21.921], [5.478, 4.192, 18.486], [1.975, 6.531, 23.685], [1.893, 7.953, 19.675], [0.216, 4.047, 21.924], [7.216, 2.57, 23.307], [3.781, 5.47, 18.201], [2.002, 0.024, 16.31], [8.966, 6.53, 23.692], [3.694, 6.897, 19.621], [0.222, 1.55, 19.609], [3.775, 0.321, 18.166], [5.483, 7.938, 19.924], [1.916, 5.422, 20.034], [1.97, 3.723, 23.732], [7.22, 1.318, 21.721], [5.426, 9.466, 18.478], [3.725, 6.572, 21.726], [0.209, 1.321, 21.726], [1.896, 4.855, 16.345], [5.469, 5.161, 22.209], [0.214, 9.292, 21.927], [7.219, 6.57, 21.73], [5.593, 10.002, 16.509], [3.715, 9.292, 21.92], [8.964, 3.721, 23.74], [8.884, 4.19, 18.278], [2.042, 4.196, 18.36], [3.718, 7.823, 23.313], [2.014, 9.425, 17.994], [0.216, 7.826, 23.32], [8.966, 5.162, 22.216], [1.926, 0.172, 19.948], [5.468, 1.278, 23.673], [7.217, 7.822, 23.317], [3.715, 1.317, 21.721], [8.949, 0.178, 20.044], [7.219, 9.29, 21.922], [5.468, 6.528, 23.686], [8.949, 9.422, 18.203], [0.215, 2.574, 23.311], [5.427, 2.742, 19.891], [5.467, 10.406, 22.204], [0.218, 6.573, 21.735], [8.964, 8.974, 23.745], [1.965, 10.41, 22.209], [5.464, 3.72, 23.733], [7.194, 6.844, 19.589], [7.123, 5.496, 18.112], [8.758, 1.787, 15.703], [9.043, 2.74, 19.797], [1.965, 1.282, 23.677], [8.965, 10.41, 22.21], [7.28, 1.66, 19.68], [1.97, 5.163, 22.21], [3.733, 2.95, 17.935], [8.963, 1.279, 23.684], [0.276, 2.956, 17.911], [7.207, 3.043, 18.15], [6.816, 8.353, 15.597], [1.851, 4.155, 14.4], [9.883, 6.8, 15.145], [7.199, 0.92, 16.077], [3.85, 1.292, 16.143], [0.919, 6.589, 16.261], [3.063, 3.288, 13.132], [8.749, 5.354, 14.642], [0.344, 1.507, 16.11], [2.19, 7.893, 16.192], [2.156, 2.563, 15.464], [0.17, 8.142, 17.73], [0.084, 3.914, 14.212], [2.858, 7.971, 13.92], [1.735, 6.11, 14.392], [4.82, 8.951, 14.271], [0.06, 0.265, 18.022], [3.791, 8.331, 18.13], [7.082, 8.23, 17.959], [0.292, 5.63, 17.985], [3.948, 6.674, 12.597], [8.852, 4.435, 16.227], [7.222, 6.31, 14.895], [8.959, 7.976, 19.696]]}, "run_times": ["melt and quench of 2 cells with the learned potential PET-MAD, 64 runs (168 atoms): 2,266 to 6,217 s each on 4 vCPUs (AMD EPYC, Intel Xeon).", "r²SCAN relaxation, 128 runs (168 atoms): 132 to 744 s each on 16 vCPUs (AMD EPYC, Intel Xeon).", "HSE06 single point, 4 runs (168 atoms): 416 to 631 s each on 16 vCPUs (AMD EPYC)."]}